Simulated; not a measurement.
{"formula": "FeNbF6", "space_group": "P-1", "property": "relaxed structure and formation energy", "method": {"name": "r²SCAN+U (U = 2.5 eV on Fe)", "program": "dft", "known_error": "On oxides and halides with a U in our tests, it missed measured formation enthalpies by 0.03 eV per atom and volumes by 1% on average. Its competing phases and elements may have used any of our builds. Put on one zero, their energies agreed within 0.13 meV per atom in nine of ten, but about one magnetic run in fifty ended in another state."}, "notes": ["DFT took every step of the relaxation. No distortion of lower symmetry was looked for, except any that an order of spins or orbitals brings, so the crystal may be unstable against one.", "The hull is built from a list of measured and predicted phases of these elements, in the same method. Most of those were relaxed by a learned potential and then loosely by DFT, which in a few left the potential's cell as it was.", "The energies of the metals with a U, and of O₂, F₂ and Cl₂, each have a shift that is fitted to measured formation enthalpies.", "In our tests on fluorides of Cr and Co, the method favoured the metal's higher valence by about 0.2 eV per metal atom, which bears on the energy above the hull.", "A label such as F1 counts that element's sites, in the structure's order.", "The formation energy is relative to Fe's fitted energy, bcc Nb and F₂'s fitted energy.", "A non-collinear magnetic order, of which none was calculated, may be lower.", "r²SCAN+U can choose the wrong magnetic order, or give one to a crystal that really has none.", "With a U, an order of the d orbitals can distort a crystal far more than it really does."], "caution": "Some of these results are doubtful; see the notes after them.", "structure": {"cell": {"a": 5.168, "b": 5.205, "c": 5.568, "alpha": 63.75, "beta": 65, "gamma": 62}, "sites": [["Fe", "1a", 0, 0, 0], ["Nb", "1h", 0.5, 0.5, 0.5], ["F", "2i", 0.1435, 0.3745, 0.7379], ["F", "2i", 0.2533, 0.8702, 0.2515], ["F", "2i", 0.3665, 0.7384, 0.7497]], "relaxed_in": "r²SCAN+U (U = 2.5 eV on Fe)", "before_relaxation": {"source": "a calculated one from the Materials Project", "space_group": "R-3", "cell": {"a": 5.5, "c": 14.344}, "sites": [["Fe", "3a", 0, 0, 0], ["Nb", "3b", 0, 0, 0.5], ["F", "18f", 0.0071, 0.4163, 0.2489]]}}, "values": {"formation_energy_eV_per_atom": -2.992, "energy_above_hull_meV_per_atom": 2, "band_gap_eV": 0.66, "gap_is_direct": false, "least_direct_gap_eV": 0.81, "density_g_per_cm3": 3.82, "volume_Å3_per_atom": 14.27, "magnetic_order": "ferrimagnetic", "kind_of_order_is_decided_in_this_method": true, "net_moment_μB_per_formula_unit": 3.0, "dimensions_of_bonding": 3, "is_polar": false, "nearest_neighbours_Å": {"Nb–F": 1.97, "Fe–F": 2.0}, "neighbours": {"Fe": "6 F (2 at 2.00 and 4 at 2.10 Å) [FeF₆ octahedron]", "Nb": "6 F (4 at 1.97 and 2 at 2.02 Å) [NbF₆ octahedron, angles 86 to 94°]", "F1": "1 Nb at 1.97 Å and 1 Fe at 2.10 Å (Nb–F–Fe 145°)", "F2": "1 Fe at 2.00 Å and 1 Nb at 2.02 Å (Fe–F–Nb 143°)", "F3": "1 Nb at 1.97 Å and 1 Fe at 2.10 Å (Nb–F–Fe 147°)"}, "shortest_distances_of_other_pairs_Å": {"Fe–Nb": 3.82}, "lowest_mixture_of_other_formulas": [{"formula": "NbF5", "space_group": "C2/m", "share_of_atoms": 0.45, "formation_energy_eV_per_atom": -3.356, "structure_is_from": "the Materials Project"}, {"formula": "FeF2", "space_group": "P4_2/mnm", "share_of_atoms": 0.375, "formation_energy_eV_per_atom": -2.537, "structure_is_from": "the Materials Project"}, {"formula": "Nb2F5", "space_group": "Im-3m", "share_of_atoms": 0.175, "formation_energy_eV_per_atom": -3.037, "structure_is_from": "the Materials Project"}], "energy_above_that_mixture_meV_per_atom": 2}, "measured": ["Measured at an unlisted temperature: a = 5.275 Å, b = 5.287 Å, c = 5.631 Å, α = 62.69°, β = 61.96° and γ = 60.74° (Delobbe et al., Journal of Magnetism and Magnetic Materials, 1988; COD 1000246). The relaxed volume is 1.1% smaller. In the measured cell, the relaxed fractional coordinates put every atom within 0.12 Å of its measured place. One Fe atom's 6 nearest F in the measured crystal lie at a mean of 1.98 Å, and in the relaxed one the same atoms lie at a mean of 2.07 Å. One Nb atom's 6 nearest F in the measured crystal lie at a mean of 2.06 Å, and in the relaxed one the same atoms lie at a mean of 1.98 Å. Either the calculation or the measurement may be at fault, since published coordinates are often much less sure than the cell.", "Measured: volume 14.52 Å³/atom (diffraction).", "Measured: volume 14.43 Å³/atom (diffraction)."], "notes_on_the_results": {"notes": ["The crystal's relaxation began in space group R-3 with 8 atoms in the primitive cell, and didn't keep that symmetry.", "Through its 6 F, Fe shares corners with 6 Nb. Through its 6 F, Nb shares corners with 6 Fe.", "No other structure of this formula was found to lie lower.", "Occupations of the d shells' natural orbitals, out of 1 for each spin, with U = 2.5 eV on Fe: Fe, majority 1.00 × 3, 0.99 × 2 and minority 0.99, 0.10, 0.06, 0.03 × 2.", "The electrons with a U may settle in several states, and this is the lowest that a search found in this cell. The orbitals with a U have less symmetry than the starting structure, and the atoms were free to follow.", "The band gap is indirect, from the zone-boundary point k = (0, 0, 0.5) to the zone-boundary point k = (0.5, 0.5, 0). Both edges of the gap belong to the minority spin. The least direct gap within one spin lies at a point near k = (0.36, 0.44, −0.17). Here k is in the reciprocal axes of the conventional cell.", "The crystal has moments on Nb, which has no U, and in our tests on such compounds the gap in r²SCAN+U was typically a third of HSE06's."]}, "run_times": {"relaxation_and_ground_state": ["The learned potential PET-OMat, first guess at the structure, which DFT may not use (8 atoms): 12 s on 4 vCPUs (Intel Xeon).", "r²SCAN+U single point, 2 runs (8 atoms, 4×4×4 k-mesh, spin-polarised): 14 to 15 s each on 4 vCPUs (AMD EPYC).", "r²SCAN+U search for the lowest filling of the orbitals, 6 runs (8 atoms, spin-polarised, light settings): from 14 s (3×3×3 k-mesh) to 3.0 min (25 k-points) on 4 vCPUs, summing to 8.7 min.", "r²SCAN+U single point, 19 runs (8 atoms): from 8 s (180 k-points, light settings) to 68 s (100 k-points, spin-polarised) on 4 vCPUs, summing to 7.2 min.", "r²SCAN+U single point, 58 runs (spin-polarised): from 6 s (16 atoms, 90 k-points, light settings) to 62 s (32 atoms, 98 k-points) on 16 vCPUs, summing to 15 min.", "r²SCAN+U relaxation, 12 runs (spin-polarised): from 9 s (8 atoms, 100 k-points, 2 steps) to 2.2 min (32 atoms, 98 k-points, 9 steps) on 16 vCPUs (AMD EPYC), summing to 8.6 min.", "r²SCAN+U relaxation (8 atoms, 4×4×4 k-mesh, spin-polarised, 8 steps): 32 s on 4 vCPUs (AMD EPYC).", "r²SCAN+U single point with band energies, 3 runs (8 atoms, 392 k-points, spin-polarised): from 13 s (bands at 66 k-points) to 16 s (bands at 547 k-points) on 16 vCPUs (AMD EPYC), summing to 42 s.", "Together these used 7.6 vCPU-hours."]}}